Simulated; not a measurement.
{"formula": "Fr2NaMoBr6", "space_group": "Fm-3m", "property": "effective masses", "method": {"name": "r²SCAN+U+rVV10 without spin–orbit coupling or phonons, as the bare bands' conductivity masses, averaged over each edge's carriers at 300 K", "program": "The DFT code and BoltzTraP2 26.3.1", "known_error": "We have no test on magnets, whose masses depend strongly on the functional and the U."}, "notes": ["The distance to the next band is the least at one k-point, among the states within 0.1 eV of the edge.", "The masses are averaged over magnetic domains.", "Spin–orbit coupling on its heavy atoms can change the masses markedly.", "The moments are held in their order, which a real crystal may have lost at 300 K. Another order, even of nearly the same energy, can halve or double a heavy mass.", "These masses can depend strongly on the U, and with the same U two codes differed by a quarter in one of our tests. Real carriers in such a crystal may hop as small polarons, which are left out.", "The remaining notes are on the crystal's structure and ground state.", "Nearly all the compounds of Fr from which the hull is built are copies of like elements' compounds, so a missing competing phase is likelier than usual.", "r²SCAN+U+rVV10 can choose the wrong magnetic order, or give one to a crystal that really has none."], "caution": "The crystal's structure or ground state is in some doubt; see the notes after the results.", "structure": {"cell": {"a": 10.996}, "sites": [["Fr", "8c", 0.25, 0.25, 0.25], ["Na", "4a", 0, 0, 0], ["Mo", "4b", 0.5, 0.5, 0.5], ["Br", "24e", 0.2615, 0, 0]], "relaxed_in": "r²SCAN+U+rVV10 (U = 2.7 eV on Mo)", "starting_structure": "a guess, made by putting other elements into another crystal's structure, with its cell estimated from like compounds, by learned potentials and a fit to DFT's volumes"}, "values": {"electron_mass_mₑ": 0.84, "electron_density_of_states_mass_mₑ": 0.86, "effective_density_of_conduction_states_at_300_K_per_cm3": 2e+19, "distance_to_the_next_conduction_band_of_its_spin_eV": 0.28, "hole_mass_mₑ": 2.7, "hole_density_of_states_mass_mₑ": 3.4, "effective_density_of_valence_states_at_300_K_per_cm3": 1.6e+20, "distance_to_the_next_valence_band_of_its_spin_eV": 0.1}, "ground_state": {"method": "r²SCAN+U+rVV10", "program": "dft", "energy_above_hull_meV_per_atom": 0, "magnetic_order": "antiferromagnetic"}, "notes_on_the_results": {"notes": ["The magnetic cell is twice as large as the crystal's primitive cell. That folds the bands, so the next band can be the same one, brought from another wavevector.", "The remaining notes are on the crystal's structure and ground state.", "The gap in r²SCAN+U+rVV10 may be too narrow, but a U on Mo or W can also open a gap in a crystal that is really a metal."]}, "run_times": {"this_property": ["r²SCAN+U+rVV10 single point with band energies, 5 runs (20 atoms, 64 k-points, spin-polarised): from 85 s (bands at 18 k-points) to 6.1 min (bands at 320 k-points) on 16 vCPUs (Intel Xeon), summing to 20 min.", "BoltzTraP2, band interpolation and Boltzmann transport (20 atoms, 18 bands, 246 irreducible k-points): 6 s on 4 vCPUs (AMD EPYC).", "Together these used 5.4 vCPU-hours."]}}